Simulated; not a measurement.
{"formula": "La3Mg2Co", "space_group": "Cmmm", "property": "optical response and colour of a metal", "method": {"name": "r²SCAN", "program": "dft", "known_error": "In our tests on 21 metals, its reflectance near 633 nm missed the measured one by 4 percentage points in the median, but by 19 to 28 in copper, TiN and AuAl₂, and in an earlier test by 38 in VN."}, "notes": ["The spectrum is that of independent particles, without local fields or spin–orbit coupling. The free electrons' damping isn't calculated, but taken as 0.1 eV. The transitions between bands are smeared by 0.1 eV, and their lifetimes, which would smooth peaks and dips, are left out.", "A reflectance is a flat surface's at normal incidence, and the colour is that of its mirror reflection in daylight. They and ε are means over polarisations. The film is free-standing and has that mean ε, and the sunlight is AM1.5G. The sphere is far smaller than the wavelength, and a value for a range is a mean over photon energy.", "r²SCAN misplaces the f levels of La, so the transitions from or to them are unreliable.", "The lowest plasmon is taken as the first energy at which ε₁ rises through zero with an ε₂ under 2, or under 5 if that zero is sharp. The strongest peak of energy loss can lie far higher. Over 8 eV ε₁ often grazes zero, so the plasmon can be many eV wide, and another zero could have counted. Its energy hasn't been tested against measurement.", "The remaining notes are on the crystal's structure and ground state.", "r²SCAN puts the magnetic metals Cr, Fe and Co too low in energy beside many of their compounds, so one that has been made can seem unstable, most of all where that element is among its competing phases."], "values": {"unscreened_plasma_energy_of_free_electrons_eV": 3.11, "least_unscreened_plasma_energy_over_polarisations_eV": 2.7, "polarisation_of_plasmon_and_onset": "along c", "lowest_plasmon_eV": 10.31, "interband_onset_eV": null, "reflectance_percent": {"450 nm": 60, "550 nm": 60, "633 nm": 64, "650 nm": 64}, "permittivity_at_633_nm": {"ε1": -8.7, "ε2": 19}, "interband_ε2": {"0.5 eV": 86, "0.75 eV": 57, "1 eV": 48, "1.25 eV": 37, "1.5 eV": 28, "2 eV": 18, "3 eV": 10, "5 eV": 3.4}, "plasmonic_quality_−ε1/ε2_at_633_nm": 0.46, "colour_CIELAB": {"L*": 82, "a*": 2, "b*": 0, "C*": 2}, "sunlight_absorbed_by_an_opaque_piece_percent": 35, "daylight_through_a_10_nm_film_percent": 25, "width_of_hyperbolic_range_eV": 0.0, "absorption_of_a_small_sphere_in_water_um2_per_um3": {"400 to 700 nm": 18, "700 to 1350 nm": 4.4}, "mean_interband_ε2_from_800_to_2500_nm": 48}, "structure": {"cell": {"a": 5.396, "b": 17.784, "c": 3.63}, "sites": [["La", "2a", 0, 0, 0], ["La", "4j", 0, 0.3784, 0.5], ["Mg", "4i", 0, 0.2045, 0], ["Co", "2b", 0.5, 0, 0]], "relaxed_in": "r²SCAN", "starting_structure": "a calculated one from the Alexandria database"}, "ground_state": {"method": "r²SCAN", "program": "dft", "energy_above_hull_meV_per_atom": 95, "magnetic_order": "none"}, "notes_on_the_results": {"notes": ["The free electrons' plasma energy is 3.11 eV (2.7 along a, 2.9 along b and 3.7 along c). The plasmon is given for light polarised along c, where the crystal conducts best. That polarisation's ε₁ first rises through zero at 0.63 eV, but with an ε₂ of 68 that is too damped to count as a plasmon. The lowest zero that is sharp, or has little loss, is the plasmon at 10.31 eV.", "For light polarised along c, the ε₂ of the transitions between bands is already over 1 at 0.3 eV, the lowest energy that is looked at, so no onset is given. A clear window, in which it stays under 1 just above the plasmon, is looked for only where the plasmon lies under 5 eV.", "At 633 nm, depending on the polarisation, it reflects 62% along a, 60% along b and 69% along c, a contrast of 9 points.", "The absorption of a small sphere of it in water has no strong, clear peak between 0.5 and 5 eV, but rises to 159 μm² per μm³ by 5 eV. The sphere's plasmon needs ε₁ near −3.5 and a small ε₂.", "From 0.64 eV to 1.08 eV, ε₁ is negative for one polarisation and positive for another. But to count as hyperbolic it has to be larger in size than ε₂ in both, and no such range is 0.05 eV wide. Within that stretch it comes nearest at 0.92 eV, where ε is −0.16 + 43i along a, −25 + 48i along b and 5.1 + 59i along c."]}, "run_times": {"this_property": ["r²SCAN single point with independent-particle optics (6 atoms, 324 k-points, 126 bands, k·p interpolation between the k-points): 72 s on 4 vCPUs (AMD EPYC)."]}}